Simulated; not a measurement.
{"formula": "RbFeMo2O8", "space_group": "P-3m1", "property": "the optical frequencies, with the atoms that move in each", "method": {"name": "lattice dynamics at Γ, starting from the crystal as relaxed in AM05", "program": "VASP 6.6.1", "run_in": "AM05", "as_run": ["VASP calculated the vibrations at Γ from displacements in AM05, for the relaxed crystal, in its magnetic order and averaged over that order's domains."], "in_general": "The harmonic frequencies at the zone centre of the primitive cell are calculated in the ground state's own method and magnetic order, for a metal or an insulator. They leave out the longitudinal shift, anharmonicity and the rest of the zone, so they can't show that a crystal is stable. Against 15 or more crystals' measurements, r²SCAN's and HSE06's highest frequency was typically 2 or 3% off, more if soft. Our DFT code gives the force constants, or VASP the forces on displaced atoms, from which our own scripts take them. The scripts impose the crystal's symmetry and the acoustic sum rule, and find the modes."}, "notes": ["VASP calculated the vibrations at Γ from displacements in AM05, for the relaxed crystal, in its magnetic order and averaged over that order's domains."], "values": {"lowest_optical_vibration_at_Γ_in_cm⁻¹": 32, "highest_vibration_at_Γ_without_the_longitudinal_shift_in_cm⁻¹": 946}, "structure": {"cell": {"a": 5.709, "c": 7.719}, "sites": [["Rb", "1a", 0, 0, 0], ["Fe", "1b", 0, 0, 0.5], ["Mo", "2d", "1/3", "2/3", 0.2771], ["O", "2d", "1/3", "2/3", 0.0539], ["O", "6i", 0.1619, 0.8381, 0.3478]], "relaxed_in": "AM05", "starting_structure": "a calculated one from the Materials Project"}, "notes_on_the_results": {"notes": ["Optical vibrations at Γ in cm⁻¹, each with the element that has the largest share of its kinetic energy: 32 (100% O), 36 (×2, 77% O), 45 (×2, 80% Rb), 74 (81% Rb), 129 (100% O), 130 (×2, 67% O), 131 (×2, 96% O), 150 (76% Mo), 204 (×2, 78% Fe), 245 (57% Fe), 285 (×2, 97% O), 327 (×2, 93% O), 333 (×2, 86% O), 346 (65% O), 350 (95% O), 353 (×2, 76% O), 732 (×2, 78% O), 763 (×2, 78% O), 861 (84% O), 931 (86% O), 943 (96% O), 946 (95% O). In a polar crystal these are the transverse frequencies.", "Each element's frequency in cm⁻¹, if one of its atoms moved in every primitive cell, all in step, with the other atoms held, as a root mean square over sites and directions: Rb 55, Fe 228, Mo 401 and O 494. The root mean square of all the frequencies at Γ, with the three acoustic ones as zero, is 440 cm⁻¹."]}, "run_times": {"this_calculation": ["VASP, AM05 forces in one displaced cell for Γ phonons, 22 runs (24 atoms, 48 k-points, spin-polarised): 11 to 25 min each on 16 vCPUs, summing to 6.6 h."]}}